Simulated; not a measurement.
{"formula": "Sr2CdNpO6", "space_group": "P2_1/c", "property": "magnetic ordering temperature, exchange couplings and magnons", "method": {"name": "r²SCAN+U (U = 1 eV on Np) fit to collinear orders' energies, with a classical Monte Carlo", "program": "The DFT code and UppASD 6.0.2", "known_error": "Our tests had too few crystals with such spins to give its error."}, "notes": ["These values belong to the calculated collinear order, which may well not be the real one, and another order would have others.", "The couplings are from the energies of collinear orders, with the relaxed crystal held. 17 runs were made, in cells of up to 40 atoms. The k-meshes have 16 to 36 points.", "The Curie–Weiss temperature is much rougher than an ordering temperature, and can have the wrong sign where couplings compete.", "With the same couplings, quantum spins S would have mean-field and Curie–Weiss temperatures (S + 1)/S times as large as these classical ones.", "With a U the couplings and magnons may still be too strong. Classical spins order too low, which can hide that in the temperature.", "The remaining notes are on the crystal's structure and ground state.", "The ground state's moments on neptunium are the spins alone, without the orbital moments that spin–orbit coupling brings. The real moments on neptunium, and their order, may be quite different, or they may vanish.", "With spin–orbit coupling a gap in r²SCAN+U is usually too narrow, so it needn't be nearer the real one than the gap without.", "r²SCAN+U can choose the wrong magnetic order, or give one to a crystal that really has none."], "caution": "Some of these results are doubtful; see the notes after them.", "structure": {"cell": {"a": 5.882, "b": 6.035, "c": 10.191, "beta": 124.94}, "sites": [["Sr", "4e", 0.2358, 0.0489, 0.7479], ["Cd", "2a", 0, 0, 0], ["Np", "2d", 0.5, 0, 0.5], ["O", "4e", 0.1705, 0.1899, 0.4541], ["O", "4e", 0.257, 0.7196, 0.4444], ["O", "4e", 0.3607, 0.0368, 0.2636]], "relaxed_in": "r²SCAN+U (U = 1 eV on Np)", "starting_structure": "a calculated one from the Alexandria database"}, "values": {"neel_temperature_K": null}, "ground_state": {"method": "r²SCAN+U", "program": "dft", "energy_above_hull_meV_per_atom": 0, "magnetic_order": "antiferromagnetic"}, "notes_on_the_results": {"notes": ["Because of the f moments of Np, none of the figures below is given as a value.", "They are fitted to E = −Σ J e·e over pairs of unit vectors, so a positive J favours parallel spins. There are 6 couplings, out to 8.4 Å, which take in those of longer bonds. The fit has no separate term for one bond within that reach, at 8.43 Å, so its coupling is either missing or taken in by others. The fit misses the energies by 0.00 meV per spin, where those energies span 1.2 meV per spin. The spins are Np 1.0 μB, by the orders' net moments. Spin–orbit coupling is left out, and the functional describes the f moments of Np badly, so what follows may be far from the truth. One of the orders lies 0.13 meV per spin below the calculated order.", "The chief couplings in meV, each with the first atom's number of such neighbours and how their spins lie: Np–Np −0.11 (2 at 5.88 Å, parallel), −0.13 (4 at 5.92 Å, opposed), −0.14 (4 at 5.94 Å, opposed), −0.22 (2 at 6.04 Å, parallel), −0.01 (2 at 8.35 Å, parallel), −0.02 (2 at 8.43 Å, parallel).", "All of one atom's couplings add up to: Np +0.36 meV. In such a sum each counts as positive where it favours this order. In the model, parallel spins lie 1.1 meV per spin above this order, with the structure held.", "Cooled in UppASD, the model ends in another collinear order, 0.13 meV per spin below this order. That gain is 42.5% of the cooled state's energy. In that state the Np–Np pairs at 5.94 Å that are opposed in this order have a mean cosine of 0.00, and the Np–Np pairs at 6.04 Å that are parallel in this order have a mean cosine of −1.00.", "In a classical Monte Carlo (UppASD) the cooled state orders at 1.1 K, against 2.4 K in mean field. That state isn't the collinear order that was calculated. In one direction its order has next to no stiffness, since its layers or chains are hardly coupled or since couplings cancel, and a lone layer or chain of such spins never quite orders. So the Monte Carlo's figure is only an estimate: the temperature at which the order spreads across the finite sample that was simulated, or across one of its layers. Whether and where the real crystal orders would depend on its anisotropy and on quantum fluctuations, which are left out. The Curie–Weiss temperature is −6.9 K for these classical spins."]}, "run_times": {"this_property": ["r²SCAN+U single point, 16 runs (spin-polarised): from 20 s (40 atoms, 16 k-points) to 1.9 min (40 atoms, 18 k-points) on 16 vCPUs, summing to 12 min.", "r²SCAN+U single point (20 atoms, 36 k-points, spin-polarised): 53 s on 4 vCPUs (Intel Xeon).", "UppASD, classical Heisenberg Monte Carlo temperature scan with the model's ground state (2 spins and 16 couplings per cell, supercells of some thousands of spins): 45 s on 16 vCPUs (AMD EPYC).", "Together these used 3.5 vCPU-hours."]}}